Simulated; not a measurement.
{"formula": "Mn4CoGaN2", "space_group": "P-6m2", "property": "a calculation that gave no result", "of": {"calculation": "magnetocrystalline anisotropy", "settings": {"functional": "r2SCAN", "self-consistent": false}}, "method": {"name": "magnetocrystalline anisotropy, for the crystal as relaxed in r²SCAN", "program": "dft"}, "notes": ["The remaining notes are on the crystal's structure and ground state.", "r²SCAN can give a metal moments that are too large, or that the real one lacks, and can choose the wrong order.", "r²SCAN's large moments on Mn made several metals' volumes over 5% too large in our tests."], "caution": "The crystal's structure or ground state is in some doubt; see the notes after the results.", "structure": {"cell": {"a": 2.87, "c": 12.8}, "sites": [["Mn", "2g", 0, 0, 0.3338], ["Mn", "2h", "1/3", "2/3", 0.1519], ["Co", "1a", 0, 0, 0], ["Ga", "1d", "1/3", "2/3", 0.5], ["N", "2i", "2/3", "1/3", 0.2446]], "relaxed_in": "r²SCAN", "starting_structure": "a calculated one from the Open Quantum Materials Database"}, "ground_state": {"method": "r²SCAN", "program": "dft", "energy_above_hull_meV_per_atom": 148, "magnetic_order": "antiferromagnetic"}, "notes_on_the_results": {"notes": ["The anisotropy is not settled, since the spins' response to spin–orbit coupling comes out unstable. An unstable response may be the method's fault, or the calculated collinear order may be no minimum.", "The remaining notes are on the crystal's structure and ground state.", "In its magnetic order, a distortion shifts atoms by up to 0.08 Å, which is averaged out in the structure that is given."]}, "run_times": {"this_calculation": ["r²SCAN single point with force-theorem magnetic anisotropy, stopped by an error, 3 runs (16 atoms, 294 k-points, spin-polarised): 2.2 to 4.0 min each on 16 vCPUs (Intel Xeon), summing to 8.7 min."]}}